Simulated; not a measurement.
{"formula": "Ba2CaMoO6", "space_group": "Fm-3m", "property": "electronic permittivity and Born charges", "method": {"name": "HSE06 perturbation theory, with the ions held, on the structure from r²SCAN", "program": "dft", "known_error": "In our tests of HSE06 on 19 crystals without moments, the electronic permittivity was typically 2% from the measured one, and at worst 35% too low."}, "notes": ["The indices and the reflectance, at normal incidence, hold well below the gap and above the vibrations, and the polarisability is by Clausius and Mossotti's relation.", "Tensors have x along a and y in the plane of a and b, and a Born tensor is that of the atom at its site's listed position, with a row for each direction of the field.", "The remaining notes are on the crystal's structure and ground state.", "The gap in r²SCAN is typically 20 to 30% too narrow, by our tests."], "caution": "Some of these results are doubtful; see the notes after them.", "structure": {"cell": {"a": 8.391}, "sites": [["Ba", "8c", 0.25, 0.25, 0.25], ["Ca", "4a", 0, 0, 0], ["Mo", "4b", 0.5, 0.5, 0.5], ["O", "24e", 0.2712, 0, 0]], "relaxed_in": "r²SCAN", "starting_structure": "a measured one from the Crystallography Open Database"}, "values": {"electronic_permittivity": 4.19, "refractive_index": 2.05, "principal_refractive_indices": [2.046, 2.046, 2.046], "birefringence": 0.0, "reflectance_below_the_gap": 0.118, "electronic_polarisability_Å3_per_formula_unit": 18.2, "electronic_permittivity_tensor": [[4.19, 0, 0], [0, 4.19, 0], [0, 0, 4.19]], "born_charges_e": [{"site": "Ba", "mean": 2.76}, {"site": "Ca", "mean": 3.22}, {"site": "Mo", "mean": 7.13}, {"site": "O", "mean": -2.64, "tensor": [[-4.26, 0, 0], [0, -1.84, 0], [0, 0, -1.84]]}]}, "ground_state": {"method": "r²SCAN", "program": "dft", "energy_above_hull_meV_per_atom": 0, "magnetic_order": "none"}, "notes_on_the_results": {"notes": ["The structure's stability wasn't tested in HSE06. In r²SCAN a vibration at Γ is imaginary, at 77i cm⁻¹."]}, "run_times": {"this_property": ["HSE06 single point (10 atoms, 3×3×3 k-mesh): 10 s on 16 vCPUs (AMD EPYC).", "HSE06 DFPT permittivity and Born charges with their ground state (10 atoms, 3×3×3 k-mesh, 4×4×4 k-mesh for the field's response in a reduced basis, 2×2×2 k-mesh for the exact exchange in that response): 3.8 min on 16 vCPUs (AMD EPYC).", "Together these used 63 vCPU-minutes."]}}